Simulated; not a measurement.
{"formula": "Sr2CaAu4Al3", "space_group": "P-4m2", "property": "plasma frequency and Fermi velocity", "method": {"name": "r²SCAN", "program": "The DFT code and BoltzTraP2 26.3.1", "known_error": "In our tests on 28 metals, its plasma frequencies missed the measured ones by 13% in the median and were mostly too high, most of all in the magnets Fe and FeSn, at 1.7 and 2.6 times the measured."}, "notes": ["BoltzTraP2 interpolated the bands from 594 irreducible k-points. The sums over the Fermi surface are at 300 K, without spin–orbit coupling. The plasma frequency is Drude's, unscreened. All electrons are taken to have one mean free path λ, which isn't calculated. Correlations that make electrons heavier are left out."], "structure": {"cell": {"a": 4.617, "c": 10.898}, "sites": [["Sr", "2g", 0, 0.5, 0.2703], ["Ca", "1a", 0, 0, 0], ["Au", "1c", 0.5, 0.5, 0.5], ["Au", "1d", 0, 0, 0.5], ["Au", "2g", 0, 0.5, 0.8452], ["Al", "1b", 0.5, 0.5, 0], ["Al", "2g", 0, 0.5, 0.6119]], "relaxed_in": "r²SCAN", "starting_structure": "a calculated one from the Alexandria database"}, "values": {"plasma_frequency_eV": 4.07, "rms_fermi_velocity_1e5_m_per_s": 5.33, "resistivity_times_mean_free_path_1e-16_ohm_m2": 17.3, "lowest_plasma_frequency_eV": 2.83, "highest_plasma_frequency_eV": 4.56, "resistivity_times_mean_free_path_along_best_axis_1e-16_ohm_m2": 13.6, "resistivity_times_mean_free_path_along_worst_axis_1e-16_ohm_m2": 38.2}, "ground_state": {"method": "r²SCAN", "program": "dft", "energy_above_hull_meV_per_atom": 71, "magnetic_order": "none"}, "notes_on_the_results": {"notes": ["The plasma frequency is 4.56 eV in the ab plane and 2.83 along c, with a root mean square of 4.07. On their own k-mesh, these sums have 0.52 states per eV and atom at the Fermi level.", "The resistivity times λ is 13.6 × 10⁻¹⁶ Ω m² in the ab plane and 38.2 along c, with a harmonic mean of 17.3."]}, "run_times": {"this_property": ["r²SCAN single point with band energies (10 atoms, 196 k-points, bands at 40 k-points): 23 s on 4 vCPUs (AMD EPYC).", "r²SCAN single point with band energies, 6 runs (10 atoms, 196 k-points): from 12 s (bands at 98 k-points) to 24 s (bands at 594 k-points) on 16 vCPUs, summing to 2.0 min.", "BoltzTraP2, band interpolation and Boltzmann transport, 4 runs (10 atoms, 7 bands): from 3 s (40 irreducible k-points) to 7 s (594 irreducible k-points) on 4 vCPUs (AMD EPYC), summing to 19 s.", "Together these used 34 vCPU-minutes."]}}